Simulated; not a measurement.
{"formula": "CuGaTeS", "space_group": "Cc", "property": "point defect", "of": {"defect": "N on Te's site"}, "method": {"name": "r²SCAN supercell at one k-point, searched from several starting structures in PBEsol, corrected for its size, and set against HSE06's band edges", "program": "VASP 6.6.1, with our DFT code for the band edges and the permittivity, and pydefect 0.10.1 for the correction", "known_error": "Twenty-four acceptors' levels were 0.26 eV from measured ones on average, and mostly too deep; formation energies were 0.5 eV off for Schottky and Frenkel pairs, nearly all in halides, and a like calculation of neutral oxygen vacancies was 0.8 eV off."}, "notes": ["Charges from +1 to −1 were calculated, in a supercell of 48 atoms whose images lie 10.6 Å apart. There, at one mean-value k-point, away from Γ, VASP relaxed eight defect structures with PBEsol, and then, with r²SCAN, the best at each charge that the defect held. A relaxation stops, often at its first step in the second functional, once it is predicted to gain under 4 meV more in the first or 8 meV in the second, and that gain is counted. One that runs out of steps may have up to 50 meV left. The size correction (after Kumagai and Oba) uses a static permittivity of 11.8 to 12.9 by axis.", "N₂ is taken as no richer than at 1000 K and 1 bar, and all else is at 0 K.", "Only the nearest neighbours are listed, so longer bonds may be left out.", "The remaining notes are on the crystal's structure and ground state.", "r²SCAN puts Cu's and Ag's filled d levels too high, so such a compound's gap is typically 0.6 to 1.1 eV too narrow, and can close."], "caution": "Some of these results are doubtful; see the notes after them.", "values": {"host_band_gap_eV": 1.62, "stable_charges": [0, -1], "transition_levels": [{"charges": "0/-1", "above_valence_band_eV": 0.04, "below_conduction_band_eV": 1.59, "kind": "shallow acceptor"}], "formation_energy_with_fermi_level_at_valence_band_top_eV": {"0": 2.92, "-1": 2.96}, "formation_energy_with_fermi_level_in_mid_gap_eV": 2.15, "growth_for_these_energies": {"favours_the_defect": "most", "chemical_potentials_from_elements_at_0_K_eV": {"N": -1.03, "Te": -0.48}, "in_equilibrium_with": ["the phases into which the crystal would decompose, in its place", "N₂ gas at 1000 K and 1 bar", "solid CuGaTe₂ from the Materials Project", "solid Cu₅Ga (structure by analogy)", "solid GaTe from the Materials Project"]}}, "structure": {"cell": {"a": 8.021, "b": 8.025, "c": 6.854, "beta": 124.91}, "sites": [["Cu", "4a", 0, 0.1517, 0], ["Ga", "4a", 0.0433, 0.3916, 0.4996], ["Te", "4a", 0.1456, 0.1189, 0.7502], ["S", "4a", 0.1524, 0.3752, 0.2495]], "relaxed_in": "r²SCAN", "starting_structure": "a calculated one from the Open Quantum Materials Database"}, "ground_state": {"method": "r²SCAN", "program": "our DFT code", "energy_above_hull_meV_per_atom": 40, "magnetic_order": "none"}, "notes_on_the_results": {"notes": ["Aligned by the mean electrostatic potential, HSE06's valence-band top lies 0.53 eV below r²SCAN's, and its conduction-band bottom 0.17 eV above r²SCAN's, whose gap is 0.92 eV with the supercell's settings. These values leave out spin–orbit coupling, which narrows the ground state's gap by 0.03 eV. Unless it is said below, a deep level stays put while those edges move, so its depth changes by that edge's shift.", "The level (0/−1) is shallow: no deeper state of its hole was found by a search that began in PBEsol, and a hydrogen-like model with a calculated band mass of 0.41 free-electron masses binds it by roughly 0.038 eV.", "At a charge of −1, it has 2 Ga at 1.93 Å and 2 Cu at 2.00 Å, where Te had 2 Cu at 2.59 Å and 2 Ga at 2.61 Å, and lies 0.3 Å off the site, and 2 Cu atoms have moved 0.7 to 0.8 Å towards the defect's site.", "These energies put the crystal 40 meV per atom above its competing phases of other formulas, so it is taken as level with them, which narrows the chemical potentials' range or fixes them."]}, "run_times": {"this_property": ["Our DFT code, r²SCAN single point (8 atoms, 60 k-points): 13 s on 4 vCPUs (AMD EPYC).", "Our DFT code, HSE06 single point with band energies (8 atoms, 80 k-points, bands at 4 k-points): 2.7 min on 16 vCPUs (AMD EPYC).", "Our DFT code, r²SCAN single point with band energies (8 atoms, 5×5×5 k-mesh, bands at 4 k-points): 18 s on 4 vCPUs (AMD EPYC).", "Our DFT code, r²SCAN DFPT Γ-point phonons, permittivity and Born charges with their ground state (8 atoms, 128 k-points, further k-points of its own for the field's response): 3.0 min on 16 vCPUs (AMD EPYC).", "pydefect, finite-size charge corrections, 7 runs: 2 to 3 s each on 4 vCPUs (AMD EPYC), summing to 17 s.", "Its runs, timed or not, include those on the perfect crystal, and any on an element, but not those behind its hull of competing phases."]}}